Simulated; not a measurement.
{"step": "CH3NH* → CH3* + NH*", "face": "D0₂₃-ZrAl₃(110)", "about": "Part of a network of reactions for the thermal atomic layer deposition of ZrAl3 on itself. The slab was cut from the crystal at rev-vdW-DF2's lattice (a = 4.007, c = 17.296 Å), and is 8.6 Å thick, with its lowest 57% of atoms held and Al outermost. In rev-vdW-DF2 it had the lowest surface energy of 26 endings of 5 low-index faces that aren't polar, each in its smallest cell, at chemical potentials midway between those of the film's equilibria with its two neighbouring solids. In rev-vdW-DF2's tests of this slab with Cl, CO and an adatom, a finer k-mesh than the energies' moved an energy of adsorption by up to 0.03 eV (1.9%), a wider cell (where the site was the same) by 0.01 eV (0.7%), and more held layers by 0.05 eV (3.6%), where the percentages are of those energies' mean size. The film is taken to be this form of the crystal, though it may grow in another, or be amorphous.", "method": "Plane-wave PAW DFT in our DFT code. rev-vdW-DF2 made the structures and vibrations, from starts that learned potentials proposed, and r²SCAN+rVV10, optB88-vdW and RPBE are single points on those structures. optB88-vdW is close kin to rev-vdW-DF2, so their agreement shows little, and RPBE has no dispersion, so it binds large fragments too weakly. A star marks what is adsorbed. Each fragment is alone in its cell on a clean face, where a film that grows is crowded and rough. Energies are electronic, with no zero-point energy unless they say so. The slab is Al66Zr18, with its lowest 48 atoms held, in a cell of 1.47 nm² by 25 Å, with a dipole correction. Its k-mesh is 2×2 shifted for structures and 3×3 shifted for energies, which are extrapolated from a Gaussian smearing of 0.2 eV. Each energy had a search for lower electronic states. rev-vdW-DF2's also tested for a magnet, and the other methods have spin only where it found one. Wavenumbers are with the slab held still, so by the reduced mass the stretch of a bond to one of its atoms is too low, by up to about half where that atom is much the lighter. Reactants and products are each at their lowest found, and apart, from runs that aren't among those timed here. Atoms count as bonded within 1.22 times the sum of their covalent radii plus 0.1 Å, and hollows of different stacking aren't told apart.", "search": "The learned potential PET-MAD began 18 scans and 40 guesses with the bonds half made, and refined the lowest, which it also tried at 24 other places. Another learned potential climbed from 32 copies of the lowest tops. DFT tried 3 of the lowest paths, and a lower one may exist. Moves between sites and conformers are taken to be faster than the step. One calculator jumped between all these structures, which is the likely cause of any warning on its trajectory's energy.", "known_errors": ["Against 15 barriers of small molecules on Ru, Rh, Ir and NiAl, derived from measurements (three are those of functionals that match molecular beams, one of them RPBE), the mean absolute error was 0.41 eV (46% of the mean size) in rev-vdW-DF2, 0.50 (55%) in r²SCAN+rVV10, 0.35 (39%) in optB88-vdW and 0.16 (18%) in RPBE. On average rev-vdW-DF2 put the 7 from the gas 0.56 eV (77%) too low, the 5 splittings on the surface 0.29 eV (31%) too low and the 3 recombinations 0.28 eV (22%) too high. In rev-vdW-DF2, 29 differences between them of over 0.2 eV (0.87 on average) were 58% off, and 86% had the right sign. So rev-vdW-DF2 missed our pass mark (0.2 eV and 25%, with differences under 50% off and 85% right in sign). RPBE met it. Trends between faces are barely tested. No measured case had a halogen, a precursor or a large ligand, or was on Mo or a silicide.", "A random 162 steps were searched again on PET-MAD alone, about three times as hard and from another seed. In rev-vdW-DF2 its top was over 0.1 eV lower (about 14% of a typical barrier) in 24, and that much higher in 11. Only 10 of the lower ones were converged saddles that lead to the products, and those were at most 0.5 eV lower.", "As a test of the program alone, VASP made r²SCAN+rVV10 single points on the same structures for 1099 steps of smaller fragments without spin. Its barriers differed from our DFT code's by a mean 0.004 eV (0.6% of their mean size), and by at most 0.03."], "outcome": "The top is a saddle that was converged on DFT's forces, with a negative curvature along its mode. DFT relaxations from its two sides gave the structures before and after it. Those could stop at 0.05 eV/Å, so either may be a shelf and no true minimum.", "top_above_the_reactants_eV": {"rev-vdW-DF2": 2.11, "r²SCAN+rVV10": 2.28, "optB88-vdW": 2.05, "RPBE": 2.16, "range": "0.23 eV, 11% of their mean size (0.23 eV without RPBE)"}, "reaction_energy_eV": {"rev-vdW-DF2": -0.19, "r²SCAN+rVV10": -0.17, "optB88-vdW": -0.3, "RPBE": -0.12, "range": "0.18 eV, 92% of their mean size (0.13 eV without RPBE)", "signs": "agree"}, "rates": {"about": "By transition-state theory, at kT/h over the highest in free energy of the top and the two sides, with no tunnelling, diffusion or count of equivalent paths. Where two fragments meet, a constant is per site, and is to be multiplied by both coverages. The adsorbate's atoms vibrate harmonically on a rigid slab, with imaginary modes and those under 50 cm⁻¹ raised to that, which understates the entropy of what is loosely bound.", "°C": [200, 300, 400], "forward": {"rev-vdW-DF2_zero_point_change_to_the_top_eV": -0.17, "rev-vdW-DF2_prefactor_over_the_top_at_300_°C_per_s": "3.0e+13", "log10_rate_constant_per_s": {"rev-vdW-DF2": [-7.4, -3.6, -1.0], "r²SCAN+rVV10": [-9.2, -5.1, -2.3], "optB88-vdW": [-6.8, -3.1, -0.6], "RPBE": [-7.9, -4.0, -1.3], "range": [2.4, 2.0, 1.7], "range_without_RPBE": [2.4, 2.0, 1.7]}}, "backward": {"rev-vdW-DF2_zero_point_change_to_the_top_eV": -0.02, "rev-vdW-DF2_prefactor_over_the_top_at_300_°C_per_s": "5.6e+12", "log10_rate_constant_per_s": {"rev-vdW-DF2": [-11.5, -7.3, -4.3], "r²SCAN+rVV10": [-13.2, -8.6, -5.4], "optB88-vdW": [-12.1, -7.7, -4.6], "RPBE": [-11.3, -7.1, -4.1], "range": [1.9, 1.5, 1.3], "range_without_RPBE": [1.7, 1.3, 1.1]}}}, "in_rev-vdW-DF2": {"apart": {"CH3NH*": "N to 2 Al", "CH3*": "C to 1 Al", "NH*": "N to 2 Al and 1 Zr"}, "along_the_path": {"before": {"eV_against_the_top_on_the_structures_mesh": -2.1, "parting_C1–N5_Å": 1.49, "bonded": "N to 2 Al"}, "top": {"eV_against_the_top_on_the_structures_mesh": 0.0, "parting_C1–N5_Å": 2.22, "bonded": "C to 1 Al; N to 2 Al"}, "after": {"eV_against_the_top_on_the_structures_mesh": -2.04, "parting_C1–N5_Å": 3.14, "bonded": "C to 1 Al; N to 3 Al"}}, "at_the_top": {"bonds_to_the_slab_Å": {"C1–Al(s)": [2.43], "N5–Al(s)": [1.86, 1.89]}, "own_bonds_Å": {"C1–H2": 1.1, "C1–H3": 1.09, "C1–H4": 1.09, "N5–H6": 1.02}, "bader_charge_e": -1.45, "bader_charges_e": {"C1": -0.23, "H2": 0.02, "H3": 0.03, "H4": 0.03, "N5": -1.67, "H6": 0.37}, "work_function_eV": {"clean": 4.21, "with_it": 3.98}, "largest_move_of_a_slab_atom_Å": 0.24, "wavenumbers_cm-1": "487i 74 112 133 214 438 506 564 643 703 868 989 1348 1380 2954 3088 3130 3400", "structure_Å": "C1 0.00 0.00 2.36; H2 0.79 0.75 2.50; H3 -0.98 0.41 2.10; H4 -0.03 -0.74 3.17; N5 0.18 -1.69 0.94; H6 0.76 -2.26 1.58; Al(s) 0.95 -0.17 0.13; Al(s) -1.31 -2.38 0.07"}}, "run_times": ["a search for a fragment's poses with the learned potential PET-MAD (90 atoms): 184 s on 16 vCPUs (Intel Xeon).", "a search for a step's saddles with the learned potential PET-MAD (90 atoms): 1,084 s on 16 vCPUs (AMD EPYC).", "rev-vdW-DF2 search for a saddle and its ends in our DFT code, with the learned potential PET-MAD choosing the steps, 2 runs (90 atoms): 449 to 833 s each on 16 vCPUs (AMD EPYC).", "rev-vdW-DF2 relaxation of a slab in our DFT code (84 atoms): 34 s on 16 vCPUs (Intel Xeon).", "rev-vdW-DF2 single point on a slab in our DFT code, with a search for lower electronic states, 3 runs (84 to 90 atoms): 63 to 380 s each on 16 vCPUs (AMD EPYC, Intel Xeon).", "r²SCAN+rVV10 single point on a slab in our DFT code, with a search for lower electronic states, 2 runs (84 to 90 atoms): 99 to 185 s each on 16 vCPUs (AMD EPYC).", "optB88-vdW single point on a slab in our DFT code, with a search for lower electronic states, 2 runs (84 to 90 atoms): 32 to 56 s each on 16 vCPUs (AMD EPYC).", "RPBE single point on a slab in our DFT code, with a search for lower electronic states, 2 runs (84 to 90 atoms): 31 to 63 s each on 16 vCPUs (AMD EPYC, Intel Xeon).", "searches for saddles and their ends with a learned potential, and not DFT (90 atoms): 11 s on one shared H100.", "rev-vdW-DF2 force constants of an adsorbate by finite differences in our DFT code (90 atoms): 947 s on 16 vCPUs (Intel Xeon)."]}